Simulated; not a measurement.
{"formula": "SrZrF6", "space_group": "Cmme", "property": "doping limits", "method": {"name": "r²SCAN supercells of the charged native defects, at one k-point, corrected for their size, and set against HSE06's band edges", "program": "VASP 6.6.1, with our DFT code for the band edges and the permittivity, and pydefect 0.10.1 for the correction", "known_error": "Where two crystals' limits differed by 0.75 eV or more, the one with the lower value had reached the higher measured carrier density in 26 of 26 p-type pairs, mostly against three oxides, and 36 of 47 n-type ones, and in wide gaps the limits can be too hopeful by 0.7 eV or more."}, "notes": ["The limits are from vacancies of Sr, Zr and F; interstitial Sr, Zr and F; the antisites F on Sr, F on Zr, Sr on F, Zr on F, Zr on Sr and Sr on Zr. Net charges are in brackets, with any spin. With its electrons paired, each is taken at its usual charges, or, if it has none, at growing charges of both signs, up to one that is too great for it, and beyond 4 only as far as its ions' full charges lead. Unpaired electrons are tried where one of those states has a level for them. A listed state needn't be the defect's stable one anywhere in the gap, and at a high charge may include carriers that the host traps beside it. The supercell has 96 atoms, and its images lie 10.7 Å apart. There, at one mean-value k-point, away from Γ, VASP relaxed 89 defect structures with PBEsol, and then, with r²SCAN, each defect's best at each charge that it held. A relaxation stops, often at its first step in the second functional, once it is predicted to gain under 4 meV more in the first or 8 meV in the second, and that gain is counted. One that runs out of steps may have up to 50 meV left. The size correction (after Kumagai and Oba) uses a static permittivity of 8.4 to 14.4 by axis.", "A limit is the Fermi level at which the first of these native defects costs nothing, and says nothing of whether a dopant dissolves or is shallow. The growth may be as rich in F as the element is at 0 K, and isn't limited by the hot gas.", "Aligned by the mean electrostatic potential, HSE06's valence-band top lies 1.05 eV below r²SCAN's, and its conduction-band bottom 0.50 eV above r²SCAN's, whose gap is 7.17 eV with the supercell's settings. HSE06 can make a gap this wide too narrow, and both limits too hopeful. In our tests the limits were up to 0.7 eV too hopeful in main-group oxides and nitrides, and the gaps fell shortest in salts, while those of titanates and a tantalate were about right. The chemical potentials are bounded by the crystal's competing phases, calculated in our DFT code with r²SCAN at 0 K. Any lower form of its own formula is ignored.", "The remaining notes are on the crystal's structure and ground state.", "The gap of a halide in r²SCAN is typically 25 to 35% too narrow, by our tests."], "caution": "Some of these results are doubtful; see the notes after them.", "structure": {"cell": {"a": 7.55, "b": 10.946, "c": 5.332}, "sites": [["Sr", "4g", 0, 0.25, 0.4531], ["Zr", "4a", 0.25, 0, 0], ["F", "8m", 0, 0.0764, 0.1543], ["F", "16o", 0.1888, 0.1281, 0.7385]], "relaxed_in": "r²SCAN", "starting_structure": "a calculated one from the Materials Project"}, "values": {"host_band_gap_eV": 8.72, "p_type_limit_above_valence_band_eV": 0.85, "n_type_limit_below_conduction_band_eV": 0.89, "growth_for_these_limits": "the best for each doping", "are_only_lower_bounds": true}, "ground_state": {"method": "r²SCAN", "program": "our DFT code", "energy_above_hull_meV_per_atom": 0, "magnetic_order": "none"}, "notes_on_the_results": {"notes": ["p-type limit: 0.85 eV, counted from the valence-band top into the gap. With the Fermi level there, the F vacancy (+) costs nothing. This is in the growth that favours p-type doping most, with chemical potentials, counted from the elements at 0 K, of −12.91 eV for Sr, −20.40 eV for Zr and 0.00 eV for F, in equilibrium with F₂ and solid Sr₅Zr₃F₂₂ from the Materials Project.", "In that growth, with the Fermi level at the valence-band top, the formation energies, in the order in which the donors would pin it, are −0.85 eV for the F vacancy (+), −1.00 eV for Zr on Sr (2+), −0.07 eV for interstitial F (+), −0.13 eV for Sr on F (3+), 0.95 eV for interstitial Zr (4+), 1.14 eV for interstitial Sr (2+), 1.24 eV for F on Zr (2+, spin 3/2), 4.48 eV for Zr on F (4+, spin 1/2), 1.70 eV for F on Zr (+, spin 2), 5.32 eV for interstitial Zr (3+, spin 1/2), 6.27 eV for Sr on F (2+, spin 1/2), 9.63 eV for Zr on F (3+), 5.26 eV for Zr on Sr (+, spin 1/2), 15.66 eV for Zr on F (2+, spin 1/2), 8.58 eV for interstitial Sr (+, spin 1/2), 13.11 eV for Sr on F (+) and 22.75 eV for Zr on F (+). For Zr on F (5+) there is only a rough estimate from PBEsol, by which it would pin the Fermi level later. Around the F vacancy (+), one F atom nearby moves 1.7 Å, to lie between two empty sites, and then has 1 Zr at 2.00 Å and 1 Sr at 2.50 Å.", "n-type limit: 0.89 eV, counted from the conduction-band bottom into the gap. With the Fermi level there, the Sr vacancy (2−) costs nothing. This is in the growth that favours n-type doping most, with chemical potentials, counted from the elements at 0 K, of −2.71 eV for Sr, 0.00 eV for Zr and −5.10 eV for F, in equilibrium with elemental Zr and solid Sr₅Zr₃F₂₂ from the Materials Project.", "In that growth, with the Fermi level at the conduction-band bottom, the formation energies, in the order in which the acceptors would pin it, are −1.79 eV for the Sr vacancy (2−), −2.00 eV for F on Sr (3−), −0.81 eV for Sr on Zr (2−), −0.02 eV for the F vacancy (−), 0.13 eV for interstitial F (−), 1.38 eV for the Zr vacancy (4−), 3.30 eV for Zr on F (3−), 3.71 eV for Zr on F (2−, spin 1/2), 3.97 eV for F on Sr (2−, spin 1/2), 6.22 eV for the Zr vacancy (3−, spin 1/2), 11.28 eV for F on Zr (3−, spin 1), 3.96 eV for Zr on F (−), 5.74 eV for Sr on Zr (−, spin 1/2), 6.53 eV for the Sr vacancy (−, spin 1/2), 6.69 eV for Sr on F (−), 16.48 eV for F on Zr (2−, spin 1/2), 10.39 eV for F on Sr (−) and 22.44 eV for F on Zr (−, spin 1). For a lower form of F on Zr (3−, spin 1) and F on Zr (4−) there is only a rough estimate from PBEsol, by which each would pin the Fermi level later. Around the Sr vacancy (2−), its 10 nearest F (at first 2.48 to 2.89 Å away) move about 0.1 Å outwards.", "F on Sr (+) and F on Zr (3+) are left out, since each doesn't hold that charge here, and takes electrons from the valence band or from distant atoms. Sr on F (3−) and Sr on F (2−) are left out, since each doesn't hold that charge here, and gives electrons to the conduction band or to distant atoms. F on Zr (5−) is left out, since it gave no energy, so a limit may in truth lie deeper in the gap. Whether a defect holds a charge was tested only in PBEsol or r²SCAN, so a state that is left out might be held with the Fermi level between r²SCAN's band edge and HSE06's. The p-type limit lies beyond r²SCAN's own band edge, so such a state could pin the Fermi level sooner. One of the runs for each of F on Zr (+, spin 2) and Zr on F (5+) gave no usable energy, so a cheaper form may have been missed. A hole or an electron in a wide orbital that is made of a band's own states is taken to move with that band's edge from r²SCAN to HSE06. The formation energies above include that change, which is 1.05 eV for the Sr vacancy (−, spin 1/2).", "A self-trapped hole in the perfect crystal, which isn't counted here, costs nothing with the Fermi level 1.87 eV above the valence-band top, so by this method it pins the Fermi level there first.", "A self-trapped electron in the perfect crystal, which isn't counted here, costs nothing with the Fermi level 1.41 eV below the conduction-band bottom, so by this method it pins the Fermi level there first."]}, "run_times": {"this_property": ["Our DFT code, r²SCAN single point (16 atoms, 54 k-points): 13 s on 4 vCPUs (Intel Xeon).", "Our DFT code, HSE06 single point with band energies (16 atoms, 36 k-points, bands at 1 k-point): 53 s on 16 vCPUs (Intel Xeon).", "Our DFT code, r²SCAN single point with band energies (16 atoms, 90 k-points, bands at 4 k-points): 15 s on 4 vCPUs (Intel Xeon).", "Our DFT code, r²SCAN DFPT Γ-point phonons, permittivity and Born charges with their ground state (16 atoms, 54 k-points, further k-points of its own for the field's response): 24 s on 16 vCPUs (AMD EPYC).", "pydefect, finite-size charge corrections, 123 runs: 2 to 4 s each on 4 vCPUs, summing to 4.8 min.", "Its runs, timed or not, include those on the perfect crystal, and any on an element, but not those behind its hull of competing phases."]}}